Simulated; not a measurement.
{"formula": "Cs2KMoF6", "space_group": "Fm-3m", "property": "lattice thermal conductivity", "of": {"temperature_K": 600}, "method": {"name": "the phonons' Boltzmann equation with three-phonon, four-phonon and isotope scattering but none by spins, and wave-like tunnelling between branches, on forces from r²SCAN+U", "program": "The DFT code, phono3py 4.13 and FourPhonon 1.3, with our own scripts for the force constants", "known_error": "In our tests near 300 K, some in PBEsol, crystals that were too anharmonic for this method or had imaginary modes came out at 0.3 to 4 times the measured value."}, "notes": ["The crystal is taken as perfectly ordered, and any mixing of its elements on one kind of site, as in a solid solution, would usually lower the conductivity, and greatly if their masses differ widely.", "The forces are those of the ferromagnetic state that was calculated, at 0 K. Heat that the spins carry is left out, and so is their scattering of phonons. That scattering would lower the lattice's part, above all where the spins are disordered. In our test at 300 K, MnF₂, MnO and MnTe, and NiO and Fe₂O₃ with a U, came out at 0.7 to 1.4 times their measured conductivities, but Cr₂O₃ at 3.4 times.", "Wavevectors q are in the reciprocal axes of the conventional cell.", "The remaining notes are on the crystal's structure and ground state.", "The gap in r²SCAN+U may be too narrow, but a U on Mo or W can also open a gap in a crystal that is really a metal.", "r²SCAN+U can choose the wrong magnetic order, or give one to a crystal that really has none."], "caution": "Some of these results are doubtful; see the notes after them.", "values": {"conductivity_W_per_m_K": null}, "structure": {"cell": {"a": 9.219}, "sites": [["Cs", "8c", 0.25, 0.25, 0.25], ["K", "4a", 0, 0, 0], ["Mo", "4b", 0.5, 0.5, 0.5], ["F", "24e", 0.2758, 0, 0]], "relaxed_in": "r²SCAN+U (U = 2.7 eV on Mo)", "starting_structure": "a calculated one from the Materials Project"}, "ground_state": {"method": "r²SCAN+U", "program": "dft", "energy_above_hull_meV_per_atom": 0, "magnetic_order": "ferromagnetic", "kind_of_order_is_decided_in_this_method": false}, "notes_on_the_results": {"notes": ["The conductivity isn't settled, since in displacements as large as thermal motion's at 600 K the cubic forces are 33.9% of the harmonic ones, and we trust force constants of the lattice at rest only up to 30%. The fitted force constants give no imaginary phonon.", "Its phonons' widths are on average 49.6% of their frequencies, counting none as over 100%, where we trust this perturbation theory only up to 8%. Without four-phonon scattering, whose calculated rates are unsure once they are so high, the mean width would be 4.7%. The solution itself came to 0.50 W/(m K), as a mean over directions. That and the figures below may be far off, and count as no values. In our tests, crystals that were too anharmonic mostly came out at 0.4 to 0.9 times their measured conductivities, but CuI at 4 times. The force constants were fitted to the forces in 52 randomly displaced supercells, with Born charges found by perturbation theory with PBEsol+U, on the crystal as relaxed in that, with a U of 4.38 eV on Mo.", "The heat capacity is 2.06 MJ/(m³ K). In displacements as large as classical thermal motion's, the cubic forces are 34% of the harmonic ones. The strongest bonds set that figure, which says little of a loosely held atom. Over all the modes, most of which carry little heat, the phonons' widths are on average 49.6% of their frequencies, and would be 4.7% without four-phonon scattering. Four-phonon collisions make 48% of the scattering of those that carry the heat.", "Half of the heat is carried by phonons below 30 cm⁻¹, and nine tenths below 183, in a spectrum that reaches 523 and whose widest gap runs from 252 to 442. Half is carried by free paths of over 3.6 nm, in modes that hold 0.46% of the heat capacity. Half is carried by phonons that are faster than 2.0 km/s, and half by those that live longer than 2.2 ps. These medians follow whichever modes still carry the heat, so more scattering can raise them.", "By frequency, in steps of 25 cm⁻¹ from zero, the shares of the heat are 38, 38, 3, 8, 1, 0, 1, 2, 2 and 3%, with 3% above 250. By branch, counted from the lowest at each wavevector, the first 6 carry 28, 26, 22, 0, 0 and 0%, and the other 24 together 24%.", "These are the 8 modes with the largest shares of the heat on this mesh of 729 wavevectors, each with its number of equivalent wavevectors, its frequency, speed and lifetime, and their joint share: branch 3 at q = (1/9, 1/9, 1/9), ×8, 24 cm⁻¹, 3.3 km/s, 4.1 ps, 11.5%; branch 3 at q = (2/9, 0, 0), ×6, 32 cm⁻¹, 3.4 km/s, 3.9 ps, 8.3%; branch 1 at q = (1/9, 1/9, 1/9), ×8, 16 cm⁻¹, 2.2 km/s, 6.3 ps, 8.1%; branch 2 at q = (1/9, 1/9, 1/9), ×8, 16 cm⁻¹, 2.2 km/s, 6.3 ps, 8.1%; branch 1 at q = (1/3, 1/9, 1/9), ×24, 25 cm⁻¹, 1.8 km/s, 2.4 ps, 4.5%; branch 2 at q = (1/3, 1/9, 1/9), ×24, 26 cm⁻¹, 2.0 km/s, 1.8 ps, 4.0%; branch 2 at q = (2/9, 2/9, 0), ×12, 28 cm⁻¹, 2.0 km/s, 3.3 ps, 3.8%; branch 1 at q = (2/9, 2/9, 0), ×12, 19 cm⁻¹, 1.6 km/s, 3.1 ps, 2.5%. The modes nearest Γ also stand for the longer waves that the mesh misses, so their shares, and those of the lowest frequencies, depend on the mesh. The four-phonon rates are sampled at random, so the lifetime and share of a mode that is scattered mostly that way can be far off.", "It would be 135% higher without four-phonon scattering, the same with one isotope of each element, and the same by relaxation times. The rise without four-phonon scattering is more than those collisions' share suggests, partly since it rests on modes with little other scattering, which are sampled coarsely. Tunnelling between modes gives 68% of it, or 0.34 W/(m K), which is left out of the shares of the heat above. Our own correction for the longest sound waves, which phono3py's mesh samples poorly, gives 6% of the conductivity. In grains of 100 nm, whose walls scatter every phonon, it is 0.49 W/(m K), or 98% as much. That includes 0.34 W/(m K) of tunnelling, which was calculated again with the walls' scattering added to the modes' widths. Of the heat in those grains, tunnelling aside, half is carried below 31 cm⁻¹ and nine tenths below 187, and the lowest three branches carry 74%. Tunnelling isn't calculated again for the mean values without four-phonon scattering and with one isotope of each element, but is held at 0.34 W/(m K).", "By the fitted force constants, the lowest optical mode at Γ is 41 cm⁻¹, with 100% of its kinetic energy on F; and the lowest mode of the waves that double the cell, at X, is 46 cm⁻¹, moving the atoms mostly along the wavevector, with 100% of its kinetic energy on Cs. A mode can be low because its atoms are heavy, so these shares needn't show which atom is held most loosely.", "At 600 K its phonons are strongly damped. Heat then also shifts their frequencies, which is left out, and can change the value by a third or more.", "A separate calculation of its harmonic spectrum, by frozen waves, found no imaginary mode at its own wavevectors.", "The remaining notes are on the crystal's structure and ground state.", "The magnetic order is undecided, since the lowest states are too close to rank with confidence.", "The gap depends on the order: in r²SCAN+U and on the same k-points, another state, with opposed spins and no net moment, has a gap that is 0.09 eV wider."]}, "run_times": {"this_property": ["Drawing of randomly displaced supercells: 1 s on 4 vCPUs (Intel Xeon).", "r²SCAN+U single point, 50 runs (spin-polarised): from 9 s (50 atoms, 4 k-points) to 26 s (50 atoms, 2×2×2 k-mesh) on 16 vCPUs (AMD EPYC), summing to 12 min.", "r²SCAN+U single point, 6 runs (40 atoms, 4 k-points, spin-polarised): 32 to 34 s each on 4 vCPUs (AMD EPYC), summing to 3.3 min.", "PBEsol+U single point, 2 runs (10 atoms, spin-polarised): 8 s (6×6×6 k-mesh) and 9 s (4×4×4 k-mesh) on 4 vCPUs (AMD EPYC).", "PBEsol+U relaxation (10 atoms, 4×4×4 k-mesh, spin-polarised, 5 steps): 12 s on 4 vCPUs (AMD EPYC).", "PBEsol+U single point with band energies, 2 runs (10 atoms, 6×6×6 k-mesh, spin-polarised): 12 s (bands at 32 k-points) and 13 s (bands at 11 k-points) on 4 vCPUs (AMD EPYC).", "PBEsol+U DFPT permittivity and Born charges with their ground state (10 atoms, 4×4×4 k-mesh, further k-points of its own for the field's response, spin-polarised): 30 s on 4 vCPUs (AMD EPYC).", "phono3py and FourPhonon, phonon Boltzmann transport with three-phonon scattering and randomly sampled four-phonon processes, after a fit of force constants to given forces (10 atoms, 729 three-phonon q-points): 63 s on 16 vCPUs (AMD EPYC).", "Together these used 3.9 vCPU-hours."]}}